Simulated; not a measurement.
{"step": "chd* → cyclo[CH2CHCHCHCHCH]* + H*", "covered_by": "acac*, 5 in the cell, or 3.1 a nm²", "abbreviations": {"acac": "acetylacetonate, C5H7O2", "chd": "1,3-cyclohexadiene, C6H8"}, "face": "Ir(111)", "about": "Part of a network of reactions for the thermal atomic layer deposition of Ir on itself. The slab was cut from the crystal at rev-vdW-DF2's lattice (a = 3.859 Å), and is 11.1 Å thick, with its lowest 67% of atoms held. In rev-vdW-DF2's tests of this slab with Cl, CO and an adatom, a finer k-mesh than the energies' moved an energy of adsorption by up to 0.02 eV (1.0%), a wider cell (where the site was the same) by 0.05 eV (2.3%), and more held layers by 0.06 eV (2.9%), where the percentages are of those energies' mean size.", "method": "Plane-wave PAW DFT in our DFT code. rev-vdW-DF2 made the structures and vibrations, from starts that learned potentials proposed, and r²SCAN+rVV10, optB88-vdW and RPBE are single points on those structures. optB88-vdW is close kin to rev-vdW-DF2, so their agreement shows little. RPBE has no dispersion, so it binds large fragments too weakly, to the slab and to each other. A star marks what is adsorbed. Energies are electronic, with no zero-point energy unless they say so. PET-MAD ran with D3 dispersion. The slab is Ir150, with its lowest 100 atoms held, in a cell of 1.61 nm² by 30 Å, with a dipole correction. Its k-mesh is 2×2 shifted for structures and 3×3 shifted for energies, which are extrapolated from a Gaussian smearing of 0.2 eV. Each energy had a search for lower electronic states. rev-vdW-DF2's also tested for a magnet, and the other methods have spin only where it found one. In a bond or a structure the slab's atoms are marked (s) and the layer's (l), and z is from the slab's highest atom under the layer alone. Atoms count as bonded within 1.22 times the sum of their covalent radii plus 0.1 Å, and hollows of different stacking aren't told apart. Wavenumbers are with the slab held still, so by the reduced mass the stretch of a bond to one of its atoms is too low, by up to about half where that atom is much the lighter. The layer is held still too, so the stretch of a heavy atom's bond to one of its light atoms can be several times too low. The layer's copies are spectators, and whatever the equation names is added to them. Every structure has that same count, which stay whole on the slab but are arranged anew, and its energy is taken against the layer alone, as its own search arranged it, which needn't be the lowest way. What is added can squeeze the spectators into the rest of a small cell, which can cost more than on a wide face at this coverage. Only a metal atom that is added, bare or in a complex, may bond to spectators, and not if one of its ligands is their like. Any other bond to one counts as another species, and so as another step. Whether such a layer would form, or last at a process's temperature, isn't tested here. Each reactant and product is at its lowest found, in a cell of its own with the whole layer.", "the_layer_alone_in_rev-vdW-DF2": {"copies_by_their_bonds": {"C to 1 Ir; O to 1 Ir (×2)": 3, "C to 1 Ir (×2); O to 1 Ir (×2)": 2}}, "search": "The learned potential PET-MAD began 18 scans and 40 guesses with the bonds half made, tried tops in 64 further arrangements of the spectators, and refined the lowest. DFT tried 3 of its lowest paths, and a lower one may exist. Moves between sites, of the spectators too, are taken to be faster than the step.", "known_errors": ["Against 15 barriers of small molecules on Ru, Rh, Ir and NiAl, derived from measurements (three are those of functionals that match molecular beams, one of them RPBE), the mean absolute error was 0.41 eV (46% of the mean size) in rev-vdW-DF2, 0.50 (55%) in r²SCAN+rVV10, 0.35 (39%) in optB88-vdW and 0.16 (18%) in RPBE. On average rev-vdW-DF2 put the 7 from the gas 0.56 eV (77%) too low, the 5 splittings on the surface 0.29 eV (31%) too low and the 3 recombinations 0.28 eV (22%) too high. In rev-vdW-DF2, 29 differences between them of over 0.2 eV (0.87 on average) were 58% off, and 86% had the right sign. So rev-vdW-DF2 missed our pass mark (0.2 eV and 25%, with differences under 50% off and 85% right in sign). RPBE met it. Trends between faces are barely tested. No measured case had a halogen, a precursor or a large ligand, or was on Mo or a silicide.", "That check is of clean faces. Among spectators only two values were checked, water's binding among O on Ru and CO's barrier to burning among O on Rh (with 0.44 of a layer, against the measured 0.5), and the mean absolute error was 0.18 eV (20% of the mean size) in rev-vdW-DF2, 0.33 (37%) in r²SCAN+rVV10, 0.18 (21%) in optB88-vdW and 0.27 (30%) in RPBE. These are too few for a pass.", "A lower arrangement may exist. A fragment that is no step's reactant has seldom had such a start.", "Of 161 random states and tops on covered faces, a search twice as long from another seed found one lower by over 0.1 eV for 29 (18%), by 1.12 eV at most, and only a higher one for 25. It found one for 1 of the 2 that had none.", "In 14 random cases with no spin in the narrower cells, VASP's r²SCAN+rVV10 gave the saddles' heights over their two ends within 0.008 eV of this program's on average (1.0% of their mean size), and 0.04 eV at worst."], "outcome": "The top is a saddle that was converged on DFT's forces, with a negative curvature along its mode. DFT relaxations from its two sides gave the structures before and after it. Those could stop at 0.05 eV/Å, so either may be a shelf and no true minimum.", "top_above_the_reactants_eV": {"covered": {"rev-vdW-DF2": 0.88, "r²SCAN+rVV10": 0.52, "optB88-vdW": 1.25, "RPBE": 2.75, "range": "2.23 eV, 165% of their mean size (0.73 eV without RPBE)"}, "clean": {"rev-vdW-DF2": 0.44, "r²SCAN+rVV10": 0.4, "optB88-vdW": 0.53, "RPBE": 0.56}}, "top_above_the_free_molecule_eV": {"covered": {"rev-vdW-DF2": 0.48, "r²SCAN+rVV10": 0.04, "optB88-vdW": 0.7, "RPBE": 3.12, "range": "3.08 eV, 284% of their mean size (0.66 eV without RPBE)", "signs": "agree"}, "clean": {"rev-vdW-DF2": -2.09, "r²SCAN+rVV10": -2.56, "optB88-vdW": -1.85, "RPBE": -0.25}}, "rise_of_the_top_from_the_clean_face_eV": {"rev-vdW-DF2": 2.57, "r²SCAN+rVV10": 2.6, "optB88-vdW": 2.56, "RPBE": 3.37, "range": "0.81 eV, 29% of their mean size (0.04 eV without RPBE)", "signs": "agree"}, "rates": {"about": "By transition-state theory, at kT/h over the highest in free energy of the top and the two sides, with no tunnelling, diffusion or count of equivalent paths. Where two fragments meet, a constant is per site, and is to be multiplied by both coverages. The adsorbate's atoms vibrate harmonically on a rigid slab, with imaginary modes and those under 50 cm⁻¹ raised to that, which understates the entropy of what is loosely bound. They leave out the layer's own vibrations and the entropy of its arrangements. The products apart have no energy here, so no rise to them is counted.", "°C": [200, 300, 400], "forward": {"rev-vdW-DF2_zero_point_change_to_the_top_eV": -0.08, "rev-vdW-DF2_prefactor_over_the_top_at_300_°C_per_s": "5.1e+09", "log10_rate_constant_per_s": {"rev-vdW-DF2": [1.2, 2.7, 3.7], "r²SCAN+rVV10": [5.0, 5.8, 6.3], "optB88-vdW": [-2.8, -0.7, 0.9], "RPBE": [-18.7, -13.8, -10.3], "range": [23.7, 19.6, 16.6], "range_without_RPBE": [7.8, 6.5, 5.4]}}, "from_the_gas": {"about": "Of an ideal gas that is trapped at every collision, and then either leaves or takes this step, on 15 sites a nm². It assumes a free way to where the path begins, which may be a ready hole in the layer, so the real chance may be orders of magnitude lower.", "collisions_per_site_and_s_at_10_Pa": [9000.0, 8200.0, 7600.0], "log10_chance_per_collision_if_the_way_in_is_free": {"rev-vdW-DF2": [-11.0, -10.1, -9.5], "r²SCAN+rVV10": [-6.3, -6.2, -6.1], "optB88-vdW": [-13.4, -12.1, -11.1], "RPBE": [-39.1, -33.3, -29.2], "range": [32.8, 27.1, 23.1], "range_without_RPBE": [7.1, 5.9, 5.0]}}}, "in_rev-vdW-DF2": {"apart": {"chd*": "it lies clear of the slab", "H*": "H to 1 Ir"}, "along_the_path": {"before": {"eV_against_the_top_on_the_structures_mesh": -0.54, "parting_C10–H11_Å": 1.13, "bonded": "C to 1 Ir (×4)"}, "top": {"eV_against_the_top_on_the_structures_mesh": 0.0, "parting_C10–H11_Å": 1.46, "bonded": "C to 1 Ir (×5); H to 1 Ir"}, "after": {"eV_against_the_top_on_the_structures_mesh": -0.66, "parting_C10–H11_Å": 2.37, "bonded": "C to 1 Ir (×5); H to 3 Ir"}}, "at_the_top": {"bonds_to_the_slab_Å": {"C1–Ir(s)": [2.13], "C3–Ir(s)": [2.35], "C5–Ir(s)": [2.12], "C10–Ir(s)": [2.28], "H11–Ir(s)": [1.62], "C13–Ir(s)": [2.21]}, "own_bonds_Å": {"C1–C3": 1.46, "C3–C5": 1.43, "C5–C7": 1.5, "C7–C10": 1.51, "C1–C13": 1.43, "C10–C13": 1.49}, "bader_charge_e": -0.06, "bader_charges_e": {"C1": -0.08, "C3": -0.11, "C5": -0.07, "C7": 0.05, "C10": -0.08, "C13": -0.08}, "work_function_eV": {"the_layer_alone": 3.24, "with_it": 2.97}, "wavenumbers_cm-1": "737i 143 178 200 240 324 369 439 474 524 541 583 617 783 796 825 844 855 917 942 968 986 1073 1118 1144 1166 1177 1272 1307 1339 1367 1387 1394 1410 2126 2815 2926 3015 3029 3059 3138 3216", "to_the_nearest_spectators_Å": ["H6–H(l) 1.73", "H14–H(l) 1.85", "H4–O(l) 2.15"], "structure_Å": "C1 0.00 0.00 2.03; H2 0.23 -0.98 2.45; C3 1.08 0.97 1.94; H4 2.10 0.63 2.19; C5 0.78 2.37 2.10; H6 1.62 2.97 2.42; C7 -0.53 2.74 2.71; H8 -0.48 2.58 3.81; H9 -0.71 3.82 2.55; C10 -1.66 1.92 2.14; H11 -2.34 2.91 1.30; H12 -2.57 2.03 2.75; C13 -1.35 0.47 1.99; H14 -2.15 -0.20 2.31; Ir(s) -0.63 -0.18 0.00; Ir(s) 0.82 2.24 -0.02; Ir(s) -1.92 2.22 -0.11; H(l) 1.58 4.35 3.45; H(l) -1.65 -1.96 2.60; O(l) 3.03 -0.79 3.50"}}, "notes": ["chd* is bound differently on the clean face (C to 1 Ir (×4)), so the two faces' values are of unlike states.", "Some of the clean face's values are from a cell of another width.", "In RPBE the reactant lies above the free molecule at this structure, so barriers and rates from that state mean little there."], "run_times": ["a search for a fragment's layers with the learned potential PET-MAD (276 atoms): 7,503 s on 16 vCPUs (AMD EPYC).", "anneals by molecular dynamics, and relaxations with a learned potential, and not DFT (220 atoms): 168 s on one shared H100.", "relaxations with a learned potential, and not DFT (220 atoms): 5 s on one shared H100.", "rev-vdW-DF2 relaxation of a slab in our DFT code, 5 runs (220 atoms): 433 to 1,259 s each on 16 vCPUs (AMD EPYC).", "a run of our DFT code that needed more memory (220 atoms): 724 s on 32 vCPUs (AMD EPYC).", "rev-vdW-DF2 single point on a slab in our DFT code, with a search for lower electronic states (220 atoms): 925 s on 60 vCPUs (Intel Xeon).", "a search for a fragment's poses with the learned potential PET-MAD (164 atoms): 1,058 s on 16 vCPUs (AMD EPYC).", "a search for a step's saddles with the learned potential PET-MAD, 2 runs (164 to 234 atoms): 1,349 to 2,605 s each on 16 vCPUs (Intel Xeon).", "a search for a fragment's poses among spectators with the learned potential PET-MAD (234 atoms): 2,579 s on 16 vCPUs (Intel Xeon).", "rev-vdW-DF2 search for a saddle and its ends in our DFT code, with the learned potential PET-MAD choosing the steps (234 atoms): 6,833 s on 16 vCPUs (Intel Xeon).", "rev-vdW-DF2 single point on a slab in our DFT code, with a search for lower electronic states, 2 runs (220 to 234 atoms): 1,076 to 3,268 s each on 32 vCPUs (AMD EPYC, Intel Xeon).", "r²SCAN+rVV10 single point on a slab in our DFT code, with a search for lower electronic states, 2 runs (220 to 234 atoms): 467 to 532 s each on 32 vCPUs (AMD EPYC).", "optB88-vdW single point on a slab in our DFT code, with a search for lower electronic states, 2 runs (220 to 234 atoms): 178 to 193 s each on 32 vCPUs (AMD EPYC, Intel Xeon).", "RPBE single point on a slab in our DFT code, with a search for lower electronic states, 2 runs (220 to 234 atoms): 128 to 139 s each on 32 vCPUs (AMD EPYC).", "rev-vdW-DF2 single point on a slab in our DFT code, with a search for lower electronic states (220 atoms): 176 s on 16 vCPUs (AMD EPYC).", "rev-vdW-DF2 force constants of an adsorbate by finite differences in our DFT code, 3 runs (234 atoms): 2,931 to 4,157 s each on 16 vCPUs (AMD EPYC, Intel Xeon)."]}